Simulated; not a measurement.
{"material": "amorphous Hf₆₉Nb₂₅Bi₆ oxide", "nominal_atomic_percent": {"Bi": 1.94, "Hf": 22.29, "Nb": 8.08, "O": 67.69}, "how_its_cells_were_made": "The learned potential PET-MAD-S 1.6 cooled 6 melts of about 99 atoms (starting temperature 4200 to 4500 K) at 92 to 98 K/ps, with its pressure corrected to DFT's, to 45% of their starting temperature, and then to 300 K in a few ps. VASP, in r²SCAN+rVV10 without spin, then relaxed each glass's atoms and volume at 0 K. Springs kept the hot anions from pairing. So fast a quench leaves more disorder than a real glass has, and the composition may really crystallise or unmix.", "cell": "Number 5 of 6. One cell's values scatter about the glass's.", "atoms_in_the_cell": {"Bi": 2, "Hf": 22, "Nb": 8, "O": 67}, "structure": {"method": "A learned potential's quench, last relaxed in r²SCAN+rVV10 by our DFT code.", "cubic_cell_side_angstrom": 10.97, "positions_angstrom": {"Bi": [[6.09, 3.13, 6.46], [10.82, 6.05, 2.45]], "Hf": [[3.33, 1.26, 4.48], [2.98, 6.27, 6.97], [0.52, 3.39, 6.37], [10.69, 8.78, 5.15], [2.95, 3.5, 8.86], [7.84, 8.47, 7.65], [1.17, 10.59, 2.14], [1.85, 8.54, 9.78], [3.61, 4.65, 3.6], [1.25, 0.81, 10.08], [8.98, 5.95, 5.48], [6.29, 4.15, 0.64], [5.86, 7.06, 5.42], [6.61, 7.77, 2.35], [1.35, 0.41, 7.15], [3.38, 2.56, 1.08], [10.56, 6.54, 8.34], [0.42, 2.53, 2.8], [5.33, 1.14, 9.55], [3.52, 6.15, 0.39], [5.9, 5.73, 8.47], [8.93, 0.16, 9.43]], "Nb": [[7.27, 4.69, 3.42], [5.58, 8.57, 10.38], [3.08, 7.88, 3.9], [8.97, 0.67, 6.0], [9.08, 8.25, 10.72], [9.02, 10.57, 3.06], [4.76, 10.05, 6.31], [9.88, 3.65, 10.62]], "O": [[10.73, 4.88, 9.51], [1.78, 6.98, 0.13], [1.93, 1.99, 5.97], [7.77, 9.39, 9.49], [2.61, 9.34, 2.86], [4.43, 4.44, 1.68], [10.31, 6.97, 4.32], [6.89, 4.11, 8.14], [0.17, 3.59, 4.46], [5.1, 10.76, 7.93], [1.43, 0.95, 3.64], [1.44, 1.55, 1.06], [10.54, 3.85, 1.38], [7.28, 1.25, 9.48], [1.99, 4.52, 7.25], [3.81, 5.45, 8.69], [6.95, 3.21, 2.41], [10.27, 0.79, 2.13], [7.55, 9.61, 2.43], [5.53, 5.62, 10.47], [2.75, 4.21, 10.74], [9.72, 7.77, 6.74], [5.14, 0.35, 5.04], [10.15, 1.95, 6.76], [0.0, 10.59, 5.97], [3.19, 1.61, 10.17], [8.12, 4.06, 10.73], [10.77, 8.14, 9.71], [6.93, 5.78, 1.85], [1.42, 10.0, 0.22], [6.05, 7.79, 8.63], [1.61, 8.24, 5.03], [2.97, 6.52, 2.53], [10.29, 5.15, 6.79], [3.8, 7.92, 9.9], [9.44, 10.04, 0.19], [5.31, 2.49, 0.14], [9.55, 7.25, 1.27], [4.0, 3.1, 4.74], [5.5, 5.34, 4.1], [7.41, 6.58, 6.75], [9.15, 5.04, 3.37], [10.69, 9.46, 3.11], [3.81, 1.29, 2.53], [2.91, 10.6, 5.98], [4.93, 7.73, 1.11], [7.49, 6.98, 4.12], [8.66, 10.35, 7.45], [7.2, 7.94, 0.38], [4.98, 5.71, 6.63], [2.82, 5.94, 4.95], [5.07, 8.09, 3.73], [2.24, 10.36, 8.73], [7.45, 1.48, 6.54], [8.86, 9.8, 4.84], [1.52, 7.28, 8.03], [7.74, 4.32, 5.3], [4.0, 8.07, 5.99], [5.26, 10.34, 10.62], [4.59, 2.57, 8.19], [1.36, 2.21, 8.47], [10.84, 0.04, 8.73], [2.15, 3.56, 2.59], [10.14, 1.84, 10.29], [8.76, 1.18, 4.12], [8.69, 7.02, 9.09], [6.44, 8.95, 6.19]]}}, "density": {"method": "The volume that VASP's r²SCAN+rVV10 gave after the learned potential's quench.", "known_error": "It was 4% from the measured density (root mean square) in 45 oxide glasses and dense films.", "g_per_cm3": 7.75}, "thermal_conductivity": {"method": "Calculated by the harmonic theory of Allen and Feldman, in r²SCAN+rVV10 without spin, by our plane-wave PAW DFT code. That relaxed the cell's atoms again at its volume, to 0.003 eV/Å, and found its force constants by perturbation theory, at 500 eV and Γ. They were interpolated to 4×4×4 wavevectors, with the long-ranged forces of the Born charges. A mode's diffusivity sums its couplings to the others by the heat flux, and we gave that sum's delta function a Gaussian's standard deviation of 1.1 meV, which is four spacings of the lower half of the modes. The modes have Bose–Einstein statistics, and the structure is frozen at every temperature. Anharmonicity, the long free paths of sound waves, any electrons' heat and a film's interfaces are left out.", "known_error": "It usually reads low, and it failed its check on films. For about 55 bulk oxide glasses at room temperature, it gave a median 0.8 of the measured value, and 0.65 to 1.1 for eight in ten. About a quarter of those were measured as diffusivities, which we multiplied by our own heat capacities. For 19 oxide and nitride films the median was 0.8 too, but that range was 0.5 to 1.6, and it predicted the changes between one laboratory's films no better than assuming none. In–Zn and In–Ga–Zn oxides read 0.45 to 0.75, and no oxide of Hf or Zr could be checked. Other temperatures are nearly unchecked, and the cold values can be much lower still, as Si₃N₄'s was at 100 K.", "at_300_k_w_per_m_k": 0.7, "along_x_y_and_z_at_300_k_w_per_m_k": [0.663, 0.655, 0.782], "by_temperature_w_per_m_k": {"100 K": 0.344, "150 K": 0.471, "200 K": 0.57, "250 K": 0.645, "300 K": 0.7, "400 K": 0.771, "500 K": 0.811, "600 K": 0.836}}, "dielectric_response": {"method": "Perturbation theory in r²SCAN+rVV10 by our DFT code, on a shifted 2×2×2 mesh, with the ions' part from the harmonic modes at Γ. One soft mode can dominate that part in a cell.", "known_error": "These weren't themselves checked against measurements. In 356 oxide cells both constants were a median 2% above those of a method in VASP, whose static constant erred by about 25% against measured oxides. That one was 1.6 to 1.8 times too high for five of nine films with much La or Zr, and only 0.4 to 0.6 of the four highest measured constants, those of Nb₂O₅, SrTa₂O₆, LaLuO₃ and a bismuth borate.", "electronic_dielectric_constant": 4.35, "static_dielectric_constant": 16.0, "mean_born_charges_e": {"Bi": 4.46, "Hf": 5.09, "Nb": 5.44, "O": -2.45}}, "run_times": ["r²SCAN+rVV10 relaxation, perturbation theory with a field and Allen–Feldman sums in our DFT code (99 atoms): 879 s on 16 vCPUs (AMD EPYC)."]}